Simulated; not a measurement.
{"formula": "TiSn7O16", "space_group": "Immm", "property": "effective masses", "method": {"name": "r²SCAN without spin–orbit coupling or phonons, as the bare bands' conductivity masses, averaged over each edge's carriers at 300 K", "program": "The DFT code and BoltzTraP2 26.3.1", "known_error": "In our tests against HSE06 with spin–orbit coupling, r²SCAN's mean masses were 8% off for the electrons of 12 semiconductors and 13% off for the holes of nine, which were mostly too light."}, "notes": ["A carrier's mass is the harmonic mean over directions.", "The distance to the next band is the least at one k-point, among the states within 0.1 eV of the edge.", "The calculated cell is nearly 4 copies of a smaller one. That folds the bands, so the next band can be the same one, brought from another wavevector.", "The remaining notes are on the crystal's structure and ground state.", "The gap in r²SCAN is typically 20 to 30% too narrow, by our tests."], "values": {"electron_mass_mₑ": 0.28, "electron_masses_by_direction_mₑ": {"along c": 0.25, "along a": 0.29, "along b": 0.31}, "electron_density_of_states_mass_mₑ": 0.28, "effective_density_of_conduction_states_at_300_K_per_cm3": 3.7e+18, "distance_to_the_next_conduction_band_eV": 0.54, "hole_mass_mₑ": 1.6, "hole_masses_by_direction_mₑ": {"along a": 1.5, "along b": 1.5, "along c": 2.0}, "hole_density_of_states_mass_mₑ": 1.6, "effective_density_of_valence_states_at_300_K_per_cm3": 5e+19, "distance_to_the_next_valence_band_eV": 0.5}, "structure": {"cell": {"a": 6.7, "b": 6.708, "c": 12.692}, "sites": [["Ti", "2a", 0, 0, 0], ["Sn", "2c", 0.5, 0.5, 0], ["Sn", "4i", 0, 0, 0.2474], ["Sn", "4j", 0.5, 0, 0.1236], ["Sn", "4j", 0.5, 0, 0.3757], ["O", "4e", 0.2988, 0, 0], ["O", "4f", 0.1955, 0.5, 0], ["O", "8l", 0, 0.1904, 0.1189], ["O", "8l", 0, 0.1944, 0.374], ["O", "8m", 0.3058, 0, 0.2499]], "relaxed_in": "r²SCAN", "starting_structure": "an ordered model of a disordered alloy, made by putting other elements into a structure from the Materials Project or the Crystallography Open Database and relaxing it with the learned potential PET-OMat"}, "ground_state": {"method": "r²SCAN", "program": "dft", "energy_above_hull_meV_per_atom": 15, "magnetic_order": "none"}, "run_times": {"this_property": ["r²SCAN single point with band energies, 6 runs (24 atoms, 32 k-points): from 8 s (bands at 83 k-points) to 43 s (bands at 320 k-points) on 16 vCPUs, summing to 1.9 min.", "BoltzTraP2, band interpolation and Boltzmann transport (24 atoms, 3 bands, 302 irreducible k-points): 13 s on 4 vCPUs (AMD EPYC).", "Together these used 30 vCPU-minutes."]}}